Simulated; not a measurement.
{"formula": "WO2F2", "space_group": "Cmcm", "property": "spin–orbit splittings at the band edges", "method": {"name": "r²SCAN with spin–orbit coupling", "program": "dft", "known_error": "In our tests on 11 semiconductors with no atom heavier than tellurium, r²SCAN's split-off energies were typically 5% under the measured ones (in Carrier and Wei, arXiv:cond-mat/0403409), while its gaps are usually too narrow, and its spin splittings have had only one test against measurement (Sakano et al., arXiv:1205.3005)."}, "notes": ["The bands, and so the gap, were made self-consistent with spin–orbit coupling, with no atom moved.", "The crystal has an inversion, which with time reversal keeps every level twofold, so no band's spins are split.", "Coordinates of k are in the reciprocal axes of the conventional cell.", "The remaining notes are on the crystal's structure and ground state.", "In a wide-gap oxide of Ti, V, Nb, Ta, Mo or W, the gap in r²SCAN+rVV10 is typically 0 to 15% below the measured edge of absorption, by our tests.", "With spin–orbit coupling a gap in r²SCAN+rVV10 is usually too narrow, so it needn't be nearer the real one than the gap without."], "structure": {"cell": {"a": 5.44, "b": 5.481, "c": 8.343}, "sites": [["W", "4c", 0, 0.1834, 0.25], ["O", "8g", 0.2485, 0.9797, 0.25], ["F", "8f", 0, 0.2532, 0.0323]], "relaxed_in": "r²SCAN+rVV10", "starting_structure": "a calculated one from the Materials Project"}, "values": {"r²SCAN_gap_without_the_coupling_eV": 3.25, "r²SCAN_gap_with_the_coupling_eV": 3.03, "valence_top_at": "zone-boundary point k = (0, 1, 0)", "conduction_bottom_at": "near k = (0.19, 0.01, 0.5)", "valence_spin_splitting_meV": 0, "valence_spin_splitting_coefficient_α_eV_Å": 0, "conduction_spin_splitting_meV": 0, "conduction_spin_splitting_coefficient_α_eV_Å": 0}, "ground_state": {"method": "r²SCAN+rVV10", "program": "dft", "energy_above_hull_meV_per_atom": 0, "magnetic_order": "none"}, "notes_on_the_results": {"notes": ["Without the coupling, neither edge is a threefold level that lies clear of the other bands, so no split-off energy is given."]}, "run_times": {"this_property": ["r²SCAN single point, 2 runs (10 atoms): 6 s (72 k-points) and 8 s (300 k-points) on 4 vCPUs (AMD EPYC).", "r²SCAN single point with band energies, 2 runs (10 atoms, 72 k-points): 5 s (bands at 18 k-points) and 9 s (bands at 103 k-points) on 4 vCPUs (AMD EPYC).", "r²SCAN+SOC single point with band energies (10 atoms, 72 k-points, with a search for the band edges over many further k-points): 8 s on 16 vCPUs (AMD EPYC).", "Together these used 4.0 vCPU-minutes."]}}